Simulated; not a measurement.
{"material": "amorphous SiO₂/largely crystalline HfO₂ with an oxide layer of 50% Nb and 50% Sc, at 10.9×10¹⁴ cations/cm²", "family": "thinner and thicker dipole layers between amorphous silica and largely crystalline hafnia", "design": {"dopant": "Nb", "codopant": "Sc", "share": 50, "cations": 12}, "added_cations_1e14_per_cm2": {"Nb": 5.44, "Sc": 5.44}, "method": "Learned potentials made this structure. NEP89 quenched the two films, and PET-MAD relaxed them, and then, with every mass set to 25 u, melted the middle of the stack at 5000 K, held it at 3200 K for 4.5 ps, cooled it to 1400 K in 9 ps and then to 100 K, and relaxed it. r²SCAN at 500 eV (PAW, Γ point, dipole correction) then relaxed it for up to 12 steps, towards 0.12 eV/Å. Atoms tagged 0 stayed where the potentials put them, and those tagged 2 moved as one body. The undoped stacks' and crystalline oxides' values were calculated beforehand in the DFT code, with the same PAW files. A threshold shift is the vacuum step of a blank, which is the same stack with a layer of HfO₂, less this stack's. The blank's layer has as many cations as this one. What HSE06 adds to the blank is taken from a blank with eight. No cell was tested for whether bonds still join the silica to the hafnia.", "check_against_measurements": "At this dose the method failed its check. With La, Al and Y, mean shifts from the blank were 0.37 V off, where predicting no shift gives 0.29, though the three came out in the measured order. From the stack with no layer, which wasn't the check's zero, they were 0.20 V off. The measured values were interpolated or scaled from other doses, and the other elements and quantities are unchecked at this one. No measured shift was compared for Nb. Measured with Sc alone, in other stacks: −0.05 V for a whole film of its oxide, with fixed charge taken out (Adachi et al., ECS Transactions 11(4), 157, 2007).", "limits": "There is no silicon channel, gate metal or fixed charge, and the layer was put at the interface by hand. The potentials have no explicit long-range electrostatics. PET-MAD's energies favour large dipoles more than r²SCAN's do, so it probably exaggerates differences between layers. The slab's free faces can set its gap. The melt's height is fixed by an assumed volume for each oxide, which the added thickness mostly repeats.", "note": "This is one small glass. Its step scatters from glass to glass by 0.6 to 1.2 V, depending on the layer, so only the mean of many is a prediction. A state's shares are as the DFT code divides it among the atoms, and another division would give other shares.", "zero_of_the_shifts": "The blank only adds HfO₂ to HfO₂, which should shift nothing, yet its vacuum step lies 0.41 ± 0.05 V from that of the stack with no layer, for an unknown cause. So the zero of these shifts is unsure by about that much, and those from the blank were mostly more negative than the measured ones. This layer's mean shift is negative from the blank and positive from the stack with no layer, so the calculation doesn't show which way it moves a threshold.", "threshold_shift_of_all_cells_V": {"mean": -0.199, "standard_error": 0.065, "cells": 128, "mean_from_the_stack_with_no_layer": 0.211}, "r2SCAN": {"vacuum_step_hafnia_less_silica_eV": -2.507, "slab_gap_eV": 2.978, "highest_filled_state_shares": {"O": 0.94, "Si": 0.04, "Hf": 0.0, "Nb": 0.0, "Sc": 0.02}, "lowest_empty_state_shares": {"O": 0.32, "Si": 0.0, "Hf": 0.03, "Nb": 0.62, "Sc": 0.03}, "threshold_shift_V": 1.41, "largest_force_left_eV_per_angstrom": 0.103, "dopants": {"Nb": {"effective_coordination_number": 4.93, "oxygen_bond_angstrom": 1.917, "share_of_its_oxygens_on_Si": 0.27, "share_of_its_oxygens_on_Hf": 0.42}, "Sc": {"effective_coordination_number": 5.61, "oxygen_bond_angstrom": 2.109, "share_of_its_oxygens_on_Si": 0.19, "share_of_its_oxygens_on_Hf": 0.71}}, "Si_O_Si_bridges": 41, "oxygens_on_one_Si": 14, "O_O_bonds": 0}, "structure_from_the_learned_potentials": {"cell_angstrom": [10.5, 10.5, 31.0], "elements": "O O Si O Si Si Si O O O O Si O O O O O O O Si O Si O Si O Si Si O O Si O Si O O O O O Si O O Si O Si Si O O Si O O O O Si Si O O O Si O Si O O O O O O O O Si O Si Si O O O O O Hf O O Hf Hf Hf O O Hf O O O O O Hf O O Hf Hf Hf Hf O O O O O Hf O Hf O O O Hf O O O O O O O Hf Hf Hf Hf Hf O Hf Hf O O O O O O Hf O O Hf O O O Hf O O Hf O O O O O O O O O Nb Sc Nb Nb O O Sc O Nb O O O O O O Sc O O O Sc Nb O O O Sc O Nb Sc O O", "tags": "101011100100100101101010100100100100001110111010000001001110011101100010112121111111211222211212121111211221211222221111112121111111211112211111111111111111111111111111111111111111", "positions_angstrom": [[3.51, 1.424, 10.078], [4.858, 1.587, 7.657], [5.011, 6.911, 9.544], [4.294, 5.002, 6.736], [10.414, 2.471, 11.942], [2.646, 0.906, 11.373], [5.854, 9.286, 14.154], [9.667, 4.363, 6.14], [8.791, 8.791, 8.283], [2.544, 9.82, 11.303], [9.619, 6.216, 7.803], [8.195, 3.984, 6.761], [4.326, 6.087, 10.753], [8.882, 0.385, 5.189], [7.023, 5.058, 6.405], [9.148, 1.398, 12.197], [2.601, 3.229, 5.924], [9.797, 4.464, 16.261], [7.509, 2.412, 10.461], [2.325, 1.642, 6.025], [0.639, 5.763, 14.414], [7.65, 1.052, 6.035], [1.644, 4.49, 17.149], [9.894, 7.629, 8.54], [5.913, 8.561, 12.727], [5.708, 5.776, 6.993], [1.197, 8.036, 6.264], [9.979, 5.804, 12.206], [0.794, 8.129, 7.861], [0.125, 5.529, 6.71], [5.894, 8.144, 10.135], [8.999, 10.402, 8.289], [2.305, 1.253, 7.628], [4.858, 4.978, 13.076], [0.942, 1.291, 5.282], [7.701, 0.554, 7.587], [5.988, 5.991, 8.58], [3.509, 1.893, 8.535], [7.241, 10.208, 11.143], [8.003, 7.614, 11.624], [3.769, 5.965, 12.292], [0.524, 9.231, 5.411], [6.788, 8.651, 11.378], [10.355, 9.658, 15.097], [9.898, 3.378, 10.674], [8.339, 3.732, 8.358], [0.918, 6.242, 12.829], [3.242, 3.494, 8.544], [4.696, 9.592, 7.101], [5.389, 7.23, 6.331], [7.774, 2.646, 5.982], [4.857, 0.524, 6.4], [4.173, 8.086, 7.008], [8.093, 5.198, 10.528], [3.883, 7.493, 8.502], [3.593, 0.827, 5.416], [8.445, 3.695, 9.981], [6.536, 0.231, 13.731], [8.99, 6.445, 11.111], [1.544, 5.079, 7.37], [6.196, 0.616, 5.501], [0.222, 3.204, 13.373], [1.209, 1.688, 11.398], [9.971, 7.224, 10.079], [0.556, 6.672, 5.643], [9.232, 0.509, 9.75], [1.063, 7.806, 12.73], [10.387, 0.167, 5.769], [2.803, 8.039, 6.148], [2.924, 4.26, 7.139], [8.206, 0.987, 10.913], [10.269, 0.291, 7.379], [4.71, 5.637, 18.459], [8.404, 1.017, 23.008], [6.068, 4.557, 23.988], [1.134, 1.772, 18.648], [1.794, 6.304, 24.964], [5.066, 6.252, 22.51], [8.528, 4.394, 18.719], [1.38, 6.046, 21.161], [5.262, 6.419, 20.332], [10.316, 1.288, 17.365], [6.147, 2.762, 18.213], [8.483, 8.046, 23.025], [9.479, 1.055, 24.742], [7.208, 2.589, 21.365], [1.612, 6.564, 19.052], [6.067, 1.057, 23.995], [8.265, 2.805, 25.089], [3.123, 8.055, 24.926], [6.956, 6.31, 23.369], [1.278, 10.131, 14.411], [3.181, 0.83, 16.367], [1.794, 9.801, 24.968], [4.114, 8.046, 23.119], [6.957, 2.806, 23.37], [0.969, 2.942, 21.308], [8.263, 6.299, 25.085], [4.141, 8.066, 20.988], [9.78, 5.982, 20.425], [7.28, 9.6, 21.334], [6.259, 1.058, 16.049], [9.481, 4.555, 24.729], [9.61, 2.655, 20.992], [2.408, 1.429, 14.676], [3.119, 1.053, 24.915], [0.042, 2.797, 24.026], [5.892, 4.459, 15.973], [6.957, 9.807, 23.373], [8.377, 4.559, 22.95], [2.625, 6.407, 23.062], [8.262, 9.801, 25.095], [0.041, 6.303, 24.029], [0.041, 9.801, 24.037], [6.066, 8.057, 23.996], [0.754, 4.55, 25.802], [3.962, 4.588, 23.08], [4.053, 1.098, 23.029], [10.365, 5.127, 18.209], [5.455, 2.557, 20.192], [2.945, 4.71, 18.694], [1.825, 1.13, 21.223], [9.479, 8.055, 24.738], [8.982, 7.896, 20.964], [3.121, 4.557, 24.914], [9.803, 10.067, 21.248], [4.308, 0.913, 20.857], [2.568, 9.728, 23.047], [9.206, 0.261, 14.703], [4.97, 2.9, 22.378], [0.707, 8.278, 18.232], [5.024, 9.821, 22.618], [0.754, 1.055, 25.811], [8.407, 0.94, 20.822], [0.536, 7.819, 21.641], [9.478, 8.484, 19.173], [1.738, 9.55, 19.55], [1.793, 2.802, 24.962], [0.752, 8.05, 25.809], [6.549, 0.834, 19.674], [1.195, 9.728, 21.448], [3.636, 2.901, 19.238], [6.173, 7.907, 19.209], [2.62, 2.799, 23.075], [7.361, 9.77, 17.652], [2.215, 5.39, 12.275], [4.319, 9.508, 14.711], [0.017, 9.881, 16.785], [7.304, 6.549, 21.293], [6.217, 4.549, 20.145], [7.145, 1.173, 17.754], [2.594, 8.93, 13.032], [6.334, 4.617, 14.235], [6.656, 8.065, 17.233], [0.659, 2.047, 15.702], [2.242, 8.579, 16.849], [2.792, 0.936, 19.298], [4.854, 7.925, 16.874], [3.755, 9.514, 16.698], [7.553, 6.456, 17.024], [3.707, 7.328, 13.092], [7.302, 2.982, 13.892], [3.253, 1.202, 12.889], [9.783, 8.206, 14.877], [7.656, 5.83, 14.221], [8.295, 4.519, 20.77], [10.244, 6.822, 17.205], [0.908, 4.591, 22.348], [2.622, 3.434, 14.832], [9.263, 6.422, 15.425], [7.644, 1.333, 14.722], [8.877, 1.158, 18.821], [4.29, 10.12, 18.448], [8.47, 1.971, 16.536], [5.368, 9.628, 20.322], [1.16, 4.245, 19.779], [0.863, 3.968, 15.152], [6.624, 4.725, 17.901], [3.399, 5.23, 20.823], [6.759, 8.612, 15.313]]}, "structure_after_r2SCAN": {"cell_angstrom": [10.5, 10.5, 31.0], "elements": "O O Si O Si Si Si O O O O Si O O O O O O O Si O Si O Si O Si Si O O Si O Si O O O O O Si O O Si O Si Si O O Si O O O O Si Si O O O Si O Si O O O O O O O O Si O Si Si O O O O O Hf O O Hf Hf Hf O O Hf O O O O O Hf O O Hf Hf Hf Hf O O O O O Hf O Hf O O O Hf O O O O O O O Hf Hf Hf Hf Hf O Hf Hf O O O O O O Hf O O Hf O O O Hf O O Hf O O O O O O O O O Nb Sc Nb Nb O O Sc O Nb O O O O O O Sc O O O Sc Nb O O O Sc O Nb Sc O O", "tags": "101011100100100101101010100100100100001110111010000001001110011101100010112121111111211222211212121111211221211222221111112121111111211112211111111111111111111111111111111111111111", "positions_angstrom": [[3.517, 1.434, 10.079], [4.858, 1.587, 7.657], [5.015, 6.922, 9.522], [4.294, 5.002, 6.736], [10.39, 2.493, 11.9], [2.609, 0.896, 11.322], [5.81, 9.34, 14.068], [9.667, 4.363, 6.14], [8.791, 8.791, 8.283], [2.469, 9.816, 11.213], [9.619, 6.216, 7.803], [8.195, 3.984, 6.761], [4.31, 6.123, 10.727], [8.882, 0.385, 5.189], [7.023, 5.058, 6.405], [9.121, 1.425, 12.174], [2.601, 3.229, 5.924], [9.735, 4.486, 16.147], [7.484, 2.439, 10.452], [2.325, 1.642, 6.025], [0.65, 5.809, 14.366], [7.65, 1.052, 6.035], [1.579, 4.539, 17.029], [9.894, 7.629, 8.54], [5.859, 8.594, 12.654], [5.708, 5.776, 6.993], [1.197, 8.036, 6.264], [9.913, 5.832, 12.216], [0.794, 8.129, 7.861], [0.125, 5.529, 6.71], [5.897, 8.168, 10.078], [8.999, 10.402, 8.289], [2.305, 1.253, 7.628], [4.778, 4.976, 13.006], [0.942, 1.291, 5.282], [7.701, 0.554, 7.587], [5.988, 5.991, 8.58], [3.509, 1.893, 8.535], [7.212, 10.241, 11.1], [7.982, 7.657, 11.594], [3.714, 5.994, 12.24], [0.524, 9.231, 5.411], [6.768, 8.686, 11.324], [10.307, 9.68, 14.998], [9.877, 3.402, 10.644], [8.339, 3.732, 8.358], [0.877, 6.278, 12.771], [3.242, 3.494, 8.544], [4.696, 9.592, 7.101], [5.389, 7.23, 6.331], [7.774, 2.646, 5.982], [4.857, 0.524, 6.4], [4.173, 8.086, 7.008], [8.056, 5.219, 10.522], [3.883, 7.493, 8.502], [3.593, 0.827, 5.416], [8.418, 3.72, 9.968], [6.494, 0.277, 13.638], [8.952, 6.469, 11.094], [1.544, 5.079, 7.37], [6.196, 0.616, 5.501], [0.192, 3.251, 13.311], [1.188, 1.706, 11.377], [9.968, 7.217, 10.078], [0.556, 6.672, 5.643], [9.228, 0.529, 9.744], [1.01, 7.84, 12.656], [10.387, 0.167, 5.769], [2.803, 8.039, 6.148], [2.924, 4.26, 7.139], [8.184, 1.013, 10.881], [10.269, 0.291, 7.379], [4.628, 5.687, 18.334], [8.311, 1.082, 22.855], [5.971, 4.62, 23.832], [1.022, 1.808, 18.503], [1.696, 6.366, 24.809], [4.968, 6.312, 22.374], [8.437, 4.44, 18.59], [1.281, 6.109, 21.033], [5.178, 6.474, 20.192], [10.212, 1.319, 17.217], [6.06, 2.837, 18.087], [8.393, 8.114, 22.873], [9.382, 1.117, 24.587], [7.111, 2.645, 21.213], [1.546, 6.609, 18.938], [5.97, 1.119, 23.839], [8.168, 2.867, 24.934], [3.026, 8.118, 24.77], [6.859, 6.372, 23.214], [1.232, 10.153, 14.332], [3.108, 0.837, 16.316], [1.697, 9.863, 24.812], [4.018, 8.109, 22.971], [6.86, 2.868, 23.214], [0.878, 2.996, 21.176], [8.166, 6.362, 24.929], [4.046, 8.116, 20.846], [9.695, 6.039, 20.282], [7.185, 9.659, 21.185], [6.199, 1.144, 15.911], [9.383, 4.618, 24.574], [9.523, 2.71, 20.863], [2.367, 1.446, 14.615], [3.022, 1.115, 24.76], [-0.055, 2.86, 23.871], [5.826, 4.497, 15.847], [6.86, 9.869, 23.217], [8.282, 4.615, 22.799], [2.521, 6.482, 22.912], [8.165, 9.863, 24.94], [-0.056, 6.365, 23.873], [-0.056, 9.863, 23.882], [5.969, 8.119, 23.841], [0.657, 4.613, 25.647], [3.859, 4.648, 22.92], [3.945, 1.154, 22.864], [10.277, 5.156, 18.094], [5.357, 2.617, 20.043], [2.86, 4.768, 18.573], [1.742, 1.187, 21.086], [9.382, 8.118, 24.583], [8.891, 7.964, 20.81], [3.024, 4.619, 24.759], [9.701, 10.13, 21.097], [4.213, 0.968, 20.71], [2.468, 9.793, 22.899], [9.159, 0.288, 14.64], [4.868, 2.961, 22.228], [0.641, 8.313, 18.096], [4.926, 9.881, 22.474], [0.656, 1.118, 25.656], [8.314, 1.006, 20.665], [0.439, 7.886, 21.511], [9.398, 8.546, 19.027], [1.642, 9.601, 19.418], [1.696, 2.864, 24.807], [0.655, 8.112, 25.654], [6.447, 0.891, 19.527], [1.087, 9.795, 21.301], [3.537, 2.952, 19.105], [6.111, 7.964, 19.093], [2.516, 2.856, 22.925], [7.313, 9.845, 17.526], [2.159, 5.424, 12.194], [4.28, 9.553, 14.635], [-0.025, 9.906, 16.685], [7.214, 6.609, 21.155], [6.136, 4.608, 20.026], [7.05, 1.242, 17.616], [2.545, 8.958, 12.953], [6.281, 4.658, 14.114], [6.632, 8.126, 17.132], [0.614, 2.076, 15.593], [2.174, 8.549, 16.694], [2.699, 0.982, 19.133], [4.822, 7.964, 16.786], [3.681, 9.504, 16.589], [7.512, 6.508, 16.911], [3.652, 7.34, 13.074], [7.269, 3.043, 13.755], [3.22, 1.135, 12.846], [9.728, 8.233, 14.782], [7.581, 5.893, 14.118], [8.203, 4.569, 20.63], [10.165, 6.852, 17.108], [0.828, 4.645, 22.218], [2.594, 3.44, 14.761], [9.208, 6.444, 15.313], [7.618, 1.396, 14.589], [8.777, 1.262, 18.678], [4.198, 10.132, 18.346], [8.386, 2.05, 16.387], [5.277, 9.68, 20.173], [1.068, 4.294, 19.648], [0.844, 4.009, 15.076], [6.538, 4.783, 17.754], [3.309, 5.281, 20.703], [6.71, 8.662, 15.225]]}, "run_times": ["melt and quench of 2 cells with the learned potential PET-MAD, 64 runs (180 atoms): 2,268 to 5,567 s each on 4 vCPUs (AMD EPYC, Intel Xeon).", "r²SCAN relaxation, 128 runs (180 atoms): 93 to 1,139 s each on 16 vCPUs (AMD EPYC, Intel Xeon).", "HSE06 single point, 4 runs (180 atoms): 490 to 1,133 s each on 16 vCPUs (AMD EPYC, Intel Xeon)."]}